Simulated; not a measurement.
{"formula": "RbSrI2Br", "space_group": "P4/mmm", "property": "effective masses", "method": {"name": "r²SCAN+rVV10 without spin–orbit coupling or phonons, as the bare bands' conductivity masses, averaged over each edge's carriers at 300 K", "program": "The DFT code and BoltzTraP2 26.3.1", "known_error": "In our tests against HSE06 with spin–orbit coupling, r²SCAN's mean masses were 8% off for the electrons of 12 semiconductors and 13% off for the holes of nine, which were mostly too light."}, "notes": ["A carrier's mass is the harmonic mean over directions.", "The distance to the next band is the least at one k-point, among the states within 0.1 eV of the edge.", "Spin–orbit coupling on its heavy atoms can change the masses markedly.", "Values are capped at 50 mₑ. A heavier mass is only rough, and the interpolation's noise can make it far too light.", "The remaining notes are on the crystal's structure and ground state.", "The gap of a halide in r²SCAN+rVV10 is typically 25 to 35% too narrow, by our tests.", "With spin–orbit coupling a gap in r²SCAN+rVV10 is usually too narrow, so it needn't be nearer the real one than the gap without."], "values": {"electron_mass_mₑ": 0.39, "electron_masses_by_direction_mₑ": {"in the ab plane": 0.39, "along c": 0.38}, "electron_density_of_states_mass_mₑ": 0.38, "effective_density_of_conduction_states_at_300_K_per_cm3": 5.9e+18, "conduction_bottom_at": "Γ", "distance_to_the_next_conduction_band_eV": 0.58, "hole_mass_mₑ": 1.4, "hole_masses_by_direction_mₑ": {"in the ab plane": 0.94, "along c": "over 50"}, "hole_density_of_states_mass_mₑ": 2.7, "effective_density_of_valence_states_at_300_K_per_cm3": 1.1e+20, "valence_top_at": "A", "distance_to_the_next_valence_band_eV": 0.06}, "structure": {"cell": {"a": 6.382, "c": 5.849}, "sites": [["Rb", "1a", 0, 0, 0], ["Sr", "1d", 0.5, 0.5, 0.5], ["I", "2e", 0, 0.5, 0.5], ["Br", "1c", 0.5, 0.5, 0]], "relaxed_in": "r²SCAN+rVV10", "starting_structure": "a calculated one from the Alexandria database"}, "ground_state": {"method": "r²SCAN+rVV10", "program": "dft", "energy_above_hull_meV_per_atom": 105, "magnetic_order": "none"}, "notes_on_the_results": {"notes": ["Holes, whose edge lies at A: 0.94 mₑ in the ab plane and 78 along c, with a harmonic mean of 1.41. Their density-of-states mass, with all bands and valleys, is 2.71 mₑ. At the edge's own wavevector, the next band lies 0.16 eV lower. Among the states within 0.1 eV of the edge, that vertical distance falls to about 0.06 eV."]}, "run_times": {"this_property": ["r²SCAN+rVV10 single point with band energies, 2 runs (5 atoms, 36 k-points): 7 s (bands at 19 k-points) and 10 s (bands at 36 k-points) on 4 vCPUs (Intel Xeon).", "r²SCAN+rVV10 single point with band energies, 4 runs (5 atoms, 36 k-points): from 6 s (bands at 174 k-points) to 14 s (bands at 320 k-points) on 16 vCPUs (Intel Xeon), summing to 38 s.", "BoltzTraP2, band interpolation and Boltzmann transport (5 atoms, 5 bands, 374 irreducible k-points): 10 s on 4 vCPUs (AMD EPYC).", "Together these used 12 vCPU-minutes."]}}